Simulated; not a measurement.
{"film": "amorphous InGaZnO₄ (cooled at 270 K/ps)", "defect": "one H in an oxygen vacancy", "method": "Plane-wave PAW DFT in VASP 6.6.1, with the potentials In_d, Ga_d_GW, Zn, O and H, at 450 eV, in a periodic amorphous cell of about 72 metal atoms, made self-consistent at the one k-point (¼, ¼, ¼). Each run begins with a rough one in PBEsol, which in a charged cell gives a BRMIX warning, as it starts from neutral atoms. Every run is a single point at a structure that r²SCAN relaxed in our DFT code, in a cell that a learned potential had quenched. A defect's structure is a minimum from a search about one site. It needn't be the lowest there, nor its charge the stable one. The cell has one defect for about 100 O, and a uniform background cancels any charge. Its O are matched to the perfect film's by the least movement, which also names any vacant site, and a distance from the defect is from the nearest of that site and its H. r²SCAN and LAK are meta-GGAs, and HSE06 is a screened hybrid. A hyperfine coupling, as ESR or ENDOR sees it, is between the cell's one unpaired electron and a nucleus, with the atoms at rest, scalar relativity and no spin–orbit coupling. It has an isotropic (Fermi contact) part and a dipolar one, and its principal values include both. The core's polarisation is included for O, and left out for the metals. The nuclear g-factors are 5.586 for ¹H, −0.758 for ¹⁷O, 1.231 for ¹¹⁵In, 1.344 for ⁶⁹Ga and 0.350 for ⁶⁷Zn, from PySCF's table. An atom's spin is that within its own sphere, so the atoms' spins add up to less than one, and H's small sphere holds only about 37% of a neutral H atom's. The spread is the share of the atoms over which the spin lies, by the participation ratio of their spins' sizes. The pattern's standard deviation is that in field of all the ESR lines together, resolved splittings included, from the couplings of all the cell's In, Ga and H, taken as those isotopes, over all directions, at a g of 2 and in a much greater field. It isn't one line's width, and where one nucleus gives most of it, ESR may see separate lines. In, Ga and Zn count as bonded to O within 2.65, 2.35 and 2.5 Å, and to H within 2.45, 2.2 and 2.25, and H to O within 1.3.", "film's_making": "The film is modelled by 8 cubic, periodic and stoichiometric cells of 168 atoms, with no surface and no hydrogen of their own. A learned potential cooled each from a melt, at 270 K/ps from 1,900 to 700 K, at no pressure. r²SCAN relaxed the cells to zero pressure, though a cube keeps a shear stress of about 1 GPa, and aged them: it put a vacancy (neutral, and +2) or a proton at each O, or a hydride beside each metal atom, relaxed, undid that and relaxed again, and kept any form that was over 0.04 eV lower with no O–O or metal–metal bond. A wider search can still find lower ones. A sputtered or ALD film isn't made so, and its structure may differ.", "known_errors": "Such a form is almost never the stable one, and many sites have none. Of about 2,100, 99% lay over the mean of the two neighbouring charges in HSE06, and a neutral H atom by 1.7 to 3.2 eV. In eight small radicals in r²SCAN, each element's largest principal values were on average within 3% of those of PySCF with all electrons. In another, whose spin lies in a p orbital of O, r²SCAN's isotropic part there was 50% too large, and HSE06's 4%. At a Zn with spin in its d shell, the core's term that is left out can exceed the isotropic coupling. In six defects' cells in r²SCAN, four k-points moved the largest isotropic coupling by at most 3%, though in three the gap closed, so a larger cell, which wasn't tried, might not hold the electron so. LAK's and HSE06's values are at r²SCAN's structure, and would differ at their own. No second code has repeated a film.", "lab_check": "Against the largest principal values at ten nuclei, of interstitial Zn in ZnSe, H in CaF₂, muonium in MgO and the radicals ZnH, GaO and InO, HSE06's median miss was 5%, with eight within 30%, which passes our bars of 15% and three quarters. r²SCAN's was 5%, and LAK's 6%. But the only Ga and In among them, in GaO and InO, were 46 and 68% too small in HSE06, 30 and 44% in r²SCAN, and 10 and 12% in LAK. We found no measured coupling of a vacancy, or in a film.", "series": "Hyperfine couplings: single H atoms in oxygen vacancies in amorphous InGaZnO₄ (cooled at 270 K/ps)", "cell": {"name": "cell 4, site 79", "atoms_with_no_defect": "In24 Ga24 Zn24 O96", "side_Å": 12.87, "film's_density_g/cm³": 5.75}, "charge": "0", "hydrogen_is": "H on metal", "metals_about_the_vacant_site_in_the_perfect_film": "InGaZn2", "atoms_within_4_Å_of_the_defect_or_described_below,_by_their_numbers_in_this_cell,_xyz_in_Å": "the vacant site: 0.25 -0.11 0.00; H 167: 0.00 0.00 0.00; Zn 61: -1.13 -1.17 -0.14; In 13: 1.01 0.95 -1.66; Zn 58: -1.53 1.43 0.39; Ga 26: 2.52 -0.43 0.44; O 113: -0.59 2.36 -1.02; O 165: -0.66 -2.25 1.48; O 106: 2.08 0.24 2.06; O 81: -2.78 0.03 -0.15; O 139: -0.59 0.34 -2.92; O 73: 2.43 -2.27 0.01; O 161: -1.27 1.68 2.28; O 87: -1.46 -2.80 -1.07; In 12: 0.75 1.77 2.81; O 121: 2.01 -0.77 -2.93; O 148: 2.87 2.30 -0.93; Zn 60: -1.62 2.01 -2.77; O 122: 1.45 3.21 1.41; Zn 67: -0.66 -3.86 0.40; Zn 52: 0.16 3.91 -0.04; Ga 27: -1.83 -2.03 2.82; O 98: 4.20 -0.16 -0.35; Ga 38: 3.61 -3.51 0.72", "about_this_form": ["In r²SCAN this form's highest filled level lies over the conduction edge or within 0.3 eV of it, so in a larger cell the band may take its electrons."], "electrons": "one more than O²⁻, OH⁻, H⁻ and H₂ need", "spin's_spread": {"r²SCAN": 0.056, "LAK": 0.053, "HSE06": 0.049}, "atom_with_the_most_spin_in_its_sphere": {"r²SCAN": "Ga 26", "LAK": "Ga 26", "HSE06": "Ga 26"}, "nuclei,_which_are_any_H_and_the_atoms_with_the_most_spin_or_contact_density": [{"nucleus": "¹H of atom 167", "neighbours_(and_how_many_O_each_metal_has)": "Zn at 1.63 Å (3 O), Zn at 2.13 Å (3 O), In at 2.16 Å (5 O); nearest O at 2.63 and 2.78 Å", "spin_in_s,_p_and_d": {"r²SCAN": "0.035 0.002 0.000", "LAK": "0.031 0.002 0.000", "HSE06": "0.034 0.002 0.000"}, "isotropic_coupling_MHz": {"r²SCAN": 138, "LAK": 125, "HSE06": 131}, "principal_values_MHz": {"r²SCAN": [132, 134, 149], "LAK": [118, 120, 137], "HSE06": [124, 126, 143]}}, {"nucleus": "⁶⁹Ga of atom 26", "neighbours": "O at 1.81, 1.87 and 1.89 Å; nearest metal In at 2.93 Å", "from_the_defect_Å": 2.34, "in_the_perfect_film": "O at 1.84, 1.84, 1.88 and 1.88 Å; nearest metal Zn at 3.14 Å", "moved_from_there_Å": 1.75, "spin_in_s,_p_and_d": {"r²SCAN": "0.075 0.081 0.013", "LAK": "0.079 0.086 0.013", "HSE06": "0.076 0.085 0.015"}, "isotropic_coupling_MHz": {"r²SCAN": 1471, "LAK": 1543, "HSE06": 1466}, "principal_values_MHz": {"r²SCAN": [1415, 1420, 1580], "LAK": [1479, 1483, 1666], "HSE06": [1407, 1412, 1579]}}, {"nucleus": "¹¹⁵In of atom 13", "neighbours": "O at 2.12, 2.18, 2.22, 2.36 and 2.41 Å; H at 2.16 Å; nearest metal Ga at 2.93 Å", "from_the_defect_Å": 2.11, "in_the_perfect_film": "O at 2.13, 2.14, 2.20, 2.23, 2.23 and 2.24 Å; nearest metal Zn at 3.03 Å", "moved_from_there_Å": 0.12, "spin_in_s,_p_and_d": {"r²SCAN": "0.058 0.045 0.007", "LAK": "0.061 0.052 0.005", "HSE06": "0.072 0.049 0.008"}, "isotropic_coupling_MHz": {"r²SCAN": 1811, "LAK": 1742, "HSE06": 2018}, "principal_values_MHz": {"r²SCAN": [1759, 1761, 1914], "LAK": [1685, 1687, 1855], "HSE06": [1960, 1962, 2132]}}, {"nucleus": "¹⁷O of atom 148", "neighbours_(and_how_many_O_each_metal_has)": "Ga at 1.83 Å (4 O), In at 2.20 Å (5 O), In at 2.26 Å (7 O), In at 2.41 Å (5 O)", "from_the_defect_Å": 3.68, "in_the_perfect_film": "Ga at 1.84 Å (4 O), In at 2.23 Å (5 O), In at 2.23 Å (6 O), In at 2.36 Å (7 O)", "moved_from_there_Å": 0.12, "spin_in_s,_p_and_d": {"r²SCAN": "0.007 0.047 0.000", "LAK": "0.007 0.050 0.000", "HSE06": "0.008 0.047 0.000"}, "isotropic_coupling_MHz": {"r²SCAN": -63.9, "LAK": -64.8, "HSE06": -66.0}, "principal_values_MHz": {"r²SCAN": [-54.5, -54.6, -82.6], "LAK": [-55.3, -55.6, -83.4], "HSE06": [-56.2, -56.3, -85.5]}}, {"nucleus": "⁶⁷Zn of atom 61", "neighbours": "O at 1.90, 2.01 and 2.04 Å; H at 1.63 Å; nearest metal Zn at 2.68 Å", "from_the_defect_Å": 1.63, "in_the_perfect_film": "O at 1.88, 1.96, 2.05 and 2.07 Å; nearest metal Zn at 2.75 Å", "moved_from_there_Å": 1.06, "spin_in_s,_p_and_d": {"r²SCAN": "0.021 0.019 0.010", "LAK": "0.021 0.019 0.008", "HSE06": "0.021 0.019 0.008"}, "isotropic_coupling_MHz": {"r²SCAN": 95, "LAK": 92, "HSE06": 92}, "principal_values_MHz": {"r²SCAN": [89, 91, 103], "LAK": [87, 88, 100], "HSE06": [88, 89, 101]}}, {"nucleus": "¹⁷O of atom 121", "neighbours_(and_how_many_O_each_metal_has)": "In at 2.09 Å (5 O), In at 2.20 Å (6 O), In at 2.36 Å (5 O), In at 2.50 Å (6 O)", "from_the_defect_Å": 3.47, "in_the_perfect_film": "In at 2.09 Å (6 O), In at 2.15 Å (6 O), In at 2.23 Å (6 O)", "moved_from_there_Å": 0.25, "spin_in_s,_p_and_d": {"r²SCAN": "0.005 0.042 0.000", "LAK": "0.005 0.044 0.000", "HSE06": "0.006 0.041 0.000"}, "isotropic_coupling_MHz": {"r²SCAN": -45.7, "LAK": -46.2, "HSE06": -47.8}, "principal_values_MHz": {"r²SCAN": [-37.5, -37.7, -62.0], "LAK": [-38.1, -38.3, -62.1], "HSE06": [-39.4, -39.6, -64.6]}}, {"nucleus": "⁶⁹Ga of atom 38", "neighbours": "O at 1.86, 1.92, 1.95, 2.01 and 2.10 Å; nearest metal Ga at 3.01 Å", "from_the_defect_Å": 4.83, "in_the_perfect_film": "O at 1.86, 1.93, 1.99, 1.99 and 2.05 Å; nearest metal In at 3.01 Å", "moved_from_there_Å": 0.07, "spin_in_s,_p_and_d": {"r²SCAN": "0.005 0.002 0.001", "LAK": "0.004 0.002 0.001", "HSE06": "0.004 0.002 0.001"}, "isotropic_coupling_MHz": {"r²SCAN": 96.1, "LAK": 87.7, "HSE06": 79.7}, "principal_values_MHz": {"r²SCAN": [94.3, 94.6, 99.4], "LAK": [85.7, 85.9, 91.6], "HSE06": [77.9, 78.2, 83.2]}}], "ESR_pattern's_standard_deviation_mT": {"whole": {"r²SCAN": 195.5, "LAK": 189.5, "HSE06": 215.5}, "without_the_nucleus_that_adds_most": {"r²SCAN": 60.1, "LAK": 62.3, "HSE06": 59.3}}, "run_times": ["r²SCAN single point with spin, and hyperfine couplings, in VASP (168 atoms): 2,079 s on 16 vCPUs (Intel Xeon).", "LAK single point with spin, and hyperfine couplings, in VASP (168 atoms): 1,650 s on 16 vCPUs (Intel Xeon).", "HSE06 single point with spin, and hyperfine couplings, in VASP (168 atoms): 4,324 s on 32 vCPUs (AMD EPYC)."]}